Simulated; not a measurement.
{"formula": "Zn4GaAl5", "space_group": "C2/m", "property": "optical response and colour of a metal", "method": {"name": "r²SCAN", "program": "dft", "known_error": "In our tests on 21 metals, its reflectance near 633 nm missed the measured one by 4 percentage points in the median, but by 19 to 28 in copper, TiN and AuAl₂, and in an earlier test by 38 in VN."}, "notes": ["The spectrum is that of independent particles, without local fields or spin–orbit coupling. The free electrons' damping isn't calculated, but taken as 0.1 eV. The transitions between bands are smeared by 0.1 eV, and their lifetimes, which would smooth peaks and dips, are left out.", "A reflectance is a flat surface's at normal incidence, and the colour is that of its mirror reflection in daylight. They and ε are means over polarisations. The film is free-standing and has that mean ε, and the sunlight is AM1.5G. The sphere is far smaller than the wavelength, and a value for a range is a mean over photon energy.", "The lowest plasmon is taken as the first energy at which ε₁ rises through zero with an ε₂ under 2, or under 5 if that zero is sharp. The strongest peak of energy loss can lie far higher. Over 8 eV ε₁ often grazes zero, so the plasmon can be many eV wide, and another zero could have counted. Its energy hasn't been tested against measurement."], "structure": {"cell": {"a": 7.134, "b": 4.9, "c": 9.494, "beta": 105.93}, "sites": [["Zn", "4i", 0.198, 0, 0.7949], ["Zn", "4i", 0.4016, 0, 0.6003], ["Ga", "2a", 0, 0, 0], ["Al", "2c", 0, 0, 0.5], ["Al", "4i", 0.2024, 0, 0.302], ["Al", "4i", 0.4034, 0, 0.1023]], "relaxed_in": "r²SCAN", "starting_structure": "a calculated one from the Alexandria database"}, "values": {"unscreened_plasma_energy_of_free_electrons_eV": 10.98, "least_unscreened_plasma_energy_over_polarisations_eV": 9.39, "polarisation_of_plasmon_and_onset": "in the direction in which the crystal conducts best", "lowest_plasmon_eV": 14.32, "interband_onset_eV": null, "reflectance_percent": {"450 nm": 92, "550 nm": 92, "633 nm": 91, "650 nm": 91}, "permittivity_at_633_nm": {"ε1": -49, "ε2": 18}, "interband_ε2": {"0.5 eV": 108, "0.75 eV": 61, "1 eV": 46, "1.25 eV": 35, "1.5 eV": 25, "2 eV": 16, "3 eV": 4.7, "5 eV": 1.2}, "plasmonic_quality_−ε1/ε2_at_633_nm": 2.7, "colour_CIELAB": {"L*": 97, "a*": 0, "b*": 0, "C*": 0}, "sunlight_absorbed_by_an_opaque_piece_percent": 8, "daylight_through_a_10_nm_film_percent": 10, "width_of_hyperbolic_range_eV": 0.0, "absorption_of_a_small_sphere_in_water_um2_per_um3": {"400 to 700 nm": 2.4, "700 to 1350 nm": 0.64}, "mean_interband_ε2_from_800_to_2500_nm": 48}, "ground_state": {"method": "r²SCAN", "program": "dft", "energy_above_hull_meV_per_atom": 129, "magnetic_order": "none"}, "notes_on_the_results": {"notes": ["The free electrons' plasma energy is 10.98 eV (11.8 at 50° from c, 11.6 along b and 9.4 at 34° from a). The plasmon is given for light polarised in the direction in which the crystal conducts best. With the transitions between bands, the lowest plasmon lies at 14.32 eV, where that polarisation's ε₁ rises through zero and ε₂, with the free electrons' part, is 0.30.", "For light polarised in the direction in which the crystal conducts best, the ε₂ of the transitions between bands is already over 1 at 0.3 eV, the lowest energy that is looked at, so no onset is given. A clear window, in which it stays under 1 just above the plasmon, is looked for only where the plasmon lies under 5 eV.", "At 633 nm, by axis, ε is −53 + 11i at 46° from c, −52 + 11i along b and −41 + 31i at 30° from a. Depending on the polarisation, the reflectance runs from 84 to 95%, a contrast of 11 points.", "The absorption of a small sphere of it in water has no strong, clear peak between 0.5 and 5 eV, but rises to 35 μm² per μm³ by 5 eV. The sphere's plasmon needs ε₁ near −3.5 and a small ε₂."]}, "run_times": {"this_property": ["r²SCAN single point with independent-particle optics (10 atoms, 400 k-points, 100-point k-mesh for the optics, 90 bands, k·p interpolation between the k-points): 67 s on 16 vCPUs (Intel Xeon)."]}}